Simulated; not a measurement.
{"formula": "V4OF11", "space_group": "P1", "property": "Bader charges", "method": {"name": "r²SCAN+U (U = 1 eV on V), with Bader's analysis of the density", "program": "our DFT code", "known_error": "In our tests on over 100 crystals, our DFT code's and VASP's mean charges of an element differed by 0.01 e in the median, and by about 0.3 e at most, in perchlorates, where our DFT code's match a calculation with all the electrons."}, "notes": ["Sites are numbered by element in the order of the structure's list, and are given only where an element's atoms differ by 0.05 e or more.", "A Bader charge is not an oxidation state: in a salt it's usually smaller, and in an alloy it also counts how the atoms share the space.", "Our own script averages the atoms' charges, and gives any maximum of the density on a bond between two like atoms of a non-metal or metalloid to those atoms.", "The remaining notes are on the crystal's structure and ground state.", "In our tests on five chlorides and bromides, the gap in r²SCAN with a U was up to 1.5 eV too narrow. We have tested no fluoride, whose gap may be several eV too narrow.", "r²SCAN+U can choose the wrong magnetic order, or give one to a crystal that really has none."], "values": {"mean_charges_e": {"V": 2.2, "O": -0.91, "F": -0.72}, "charges_of_unlike_sites_e": {"V1": 2.16, "V2": 2.17, "V3": 2.18, "V4": 2.29}, "mean_basin_volumes_Å3": {"V": 7.5, "O": 14.8, "F": 14.0}}, "structure": {"cell": {"a": 5.106, "b": 5.336, "c": 7.325, "alpha": 85.84, "beta": 89.45, "gamma": 89.97}, "sites": [["V", "1a", 0, 0, 0], ["V", "1a", 0.0016, 0.0005, 0.502], ["V", "1a", 0.5019, 0.5004, -0.0003], ["V", "1a", 0.5124, 0.5006, 0.4781], ["O", "1a", 0.589, 0.5004, 0.259], ["F", "1a", 0.1208, 0.0021, 0.7541], ["F", "1a", 0.19, 0.3098, 0.4484], ["F", "1a", 0.1886, 0.6907, 0.0507], ["F", "1a", 0.307, 0.8102, 0.4453], ["F", "1a", 0.3135, 0.195, 0.0575], ["F", "1a", 0.3997, 0.4986, 0.7393], ["F", "1a", 0.6859, 0.8058, 0.9397], ["F", "1a", 0.6967, 0.1936, 0.5599], ["F", "1a", 0.8086, 0.6924, 0.5577], ["F", "1a", 0.8103, 0.3082, 0.9456], ["F", "1a", 0.8816, 0.9976, 0.2482]], "relaxed_in": "r²SCAN+U (U = 1 eV on V)", "starting_structure": "a calculated one from the Materials Project"}, "ground_state": {"method": "r²SCAN+U", "program": "our DFT code", "energy_above_hull_meV_per_atom": 2, "magnetic_order": "ferromagnetic"}, "run_times": {"this_property": ["Our DFT code, r²SCAN+U single point with Bader charges (16 atoms, 200 k-points, spin-polarised): 75 s on 16 vCPUs (AMD EPYC)."]}}